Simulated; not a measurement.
{"formula": "Ag2MgAsSe4", "space_group": "I-4", "property": "optical response and colour of a metal", "method": {"name": "r²SCAN+rVV10", "program": "dft", "known_error": "In our tests on 21 metals, its reflectance near 633 nm missed the measured one by 4 percentage points in the median, but by 19 to 28 in copper, TiN and AuAl₂, and in an earlier test by 38 in VN."}, "notes": ["The spectrum is that of independent particles, without local fields or spin–orbit coupling. The free electrons' damping isn't calculated, but taken as 0.1 eV. The transitions between bands are smeared by 0.1 eV, and their lifetimes, which would smooth peaks and dips, are left out.", "A reflectance is a flat surface's at normal incidence, and the colour is that of its mirror reflection in daylight. They and ε are means over polarisations. The film is free-standing and has that mean ε, and the sunlight is AM1.5G. The sphere is far smaller than the wavelength, and a value for a range is a mean over photon energy. The dip is the lowest clear local minimum from 390 to 750 nm, and its place is only rough.", "r²SCAN+rVV10 puts the filled d bands of Ag too high, so any transitions from them begin too low, in a true metal by some tenths of an eV.", "The lowest plasmon is taken as the first energy at which ε₁ rises through zero with an ε₂ under 2, or under 5 if that zero is sharp. The strongest peak of energy loss can lie far higher."], "structure": {"cell": {"a": 6.063, "c": 11.404}, "sites": [["Ag", "2a", 0, 0, 0], ["Ag", "2c", 0, 0.5, 0.25], ["Mg", "2b", 0, 0, 0.5], ["As", "2d", 0, 0.5, 0.75], ["Se", "8g", 0.2359, 0.2573, 0.6278]], "relaxed_in": "r²SCAN+rVV10", "starting_structure": "a calculated one from the Alexandria database"}, "values": {"unscreened_plasma_energy_of_free_electrons_eV": 1.74, "least_unscreened_plasma_energy_over_polarisations_eV": 0.92, "polarisation_of_plasmon_and_onset": "across c", "lowest_plasmon_eV": 0.59, "interband_onset_eV": 0.72, "width_of_clear_window_above_plasmon_eV": 0.14, "reflectance_percent": {"450 nm": 29, "550 nm": 25, "633 nm": 31, "650 nm": 31}, "permittivity_at_633_nm": {"ε1": 6.5, "ε2": 7.2}, "dip_in_reflectance": {"wavelength_nm": 520, "reflectance_percent": 22}, "interband_ε2": {"0.5 eV": 0.0, "0.75 eV": 1.7, "1 eV": 6.3, "1.25 eV": 2.1, "1.5 eV": 3.8, "2 eV": 6.5, "3 eV": 7.2, "5 eV": 5.8}, "colour_CIELAB": {"L*": 57, "a*": 8, "b*": -6, "C*": 10}, "sunlight_absorbed_by_an_opaque_piece_percent": 73, "daylight_through_a_10_nm_film_percent": 61, "width_of_hyperbolic_range_eV": 0.2, "absorption_of_a_small_sphere_in_water_um2_per_um3": {"400 to 700 nm": 9.3, "700 to 1350 nm": 4.2}, "mean_interband_ε2_from_800_to_2500_nm": 3.0}, "ground_state": {"method": "r²SCAN+rVV10", "program": "dft", "energy_above_hull_meV_per_atom": 130, "magnetic_order": "none"}, "notes_on_the_results": {"notes": ["The free electrons' plasma energy is 1.74 eV (2.0 across c and 0.9 along c). The plasmon is given for light polarised across c, where the crystal conducts best. With the transitions between bands, the lowest plasmon lies at 0.59 eV, where that polarisation's ε₁ rises through zero and ε₂, with the free electrons' part, is 2.0. With such a loss a zero counts only if its width is under a fifth of its energy, and this one's width is 0.08 eV, which depends on the assumed damping. By axis, the lowest plasmons are: 0.59 eV across c and none under 8 eV (a zero at 0.28 eV is too damped) along c.", "Up to 8 eV, the mean ε₂ of the transitions between bands has 5 peaks, of which the lowest in energy and the most prominent are 6.3 at 1.0 eV, 7.3 at 1.9 eV, 7.5 at 3.2 eV and 7.9 at 5.4 eV. For light polarised across c, the ε₂ of the transitions between bands first reaches 1 at 0.72 eV. It stays under 1 from the plasmon up to 0.72 eV, which is a clear window of 0.14 eV.", "Between 0.5 and 5 eV, a small sphere of it in water absorbs with its most prominent peak at 4.19 eV, where its cross-section for each volume is 39 μm² per μm³ and ε is 1.8 + 5.0i for the polarisation that absorbs most. The sphere's plasmon needs ε₁ near −3.5 and a small ε₂.", "From 0.33 eV to 0.53 eV the crystal is hyperbolic: ε₁ is negative for one polarisation and positive for another, and in both larger in size than ε₂. The loss matters least at 0.37 eV, where ε is −18 + 7.6i across c and 4.1 + 1.5i along c. Its lower end is set by the positive ε₁, and just beyond it ε is 2.3 + 2.3i along c. Its upper end is set by the negative ε₁, and just beyond it ε is −2.4 + 2.5i across c."]}, "run_times": {"this_property": ["r²SCAN+rVV10 single point with independent-particle optics (8 atoms, 300 k-points, 150-point k-mesh for the optics, 122 bands, k·p interpolation between the k-points): 68 s on 4 vCPUs (AMD EPYC)."]}}